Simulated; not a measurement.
{"formula": "Ca3Ni4Ga7", "space_group": "C2/m", "property": "electric field gradients and quadrupole couplings", "method": {"name": "r²SCAN", "program": "our DFT code", "known_error": "In our tests on 74 crystals, 83 quadrupole couplings of various elements lay typically 10% from the measured ones, and within 25% four times in five, though small ones can be far off."}, "notes": ["The gradients are for atoms at rest. Vzz is the tensor's principal value of largest size. A coupling is the size of eQVzz/h, for the isotope's tabulated quadrupole moment Q (Stone, IAEA, INDC(NDS)-0833, 2021). A site's number counts its element's sites in the structure's order."], "caution": "Some of these results are doubtful; see the notes after them.", "structure": {"cell": {"a": 15.141, "b": 4.137, "c": 9.036, "beta": 124.06}, "sites": [["Ca", "2a", 0, 0, 0], ["Ca", "4i", 0.3071, 0, 0.3017], ["Ni", "4i", 0.1175, 0, 0.8342], ["Ni", "4i", 0.3357, 0, 0.7054], ["Ga", "2c", 0, 0, 0.5], ["Ga", "4i", 0.1536, 0, 0.4184], ["Ga", "4i", 0.3194, 0, 0.9717], ["Ga", "4i", 0.4989, 0, 0.719]], "relaxed_in": "r²SCAN", "starting_structure": "a guess, made by putting other elements into a known structure and scaling its cell"}, "values": {"sites": {"Ca1": {"Vzz_1e21_V_per_m2": 1.31, "asymmetry": 0.71, "isotope": "43Ca", "quadrupole_coupling_size_MHz": 1.29, "highest_NQR_line_MHz": 0.262}, "Ca2": {"Vzz_1e21_V_per_m2": 1.89, "asymmetry": 0.48, "isotope": "43Ca", "quadrupole_coupling_size_MHz": 1.87, "highest_NQR_line_MHz": 0.391}, "Ni1": {"Vzz_1e21_V_per_m2": -2.96, "asymmetry": 0.81, "isotope": "61Ni", "quadrupole_coupling_size_MHz": 11.6, "highest_NQR_line_MHz": 6.39}, "Ni2": {"Vzz_1e21_V_per_m2": -1.35, "asymmetry": 0.64, "isotope": "61Ni", "quadrupole_coupling_size_MHz": 5.28, "highest_NQR_line_MHz": 2.81}, "Ga1": {"Vzz_1e21_V_per_m2": -7.63, "asymmetry": 0.1, "Vzz_axis": "at 17° to its shortest bond (to Ni)", "isotope": "69Ga", "quadrupole_coupling_size_MHz": 31.6, "highest_NQR_line_MHz": 15.8}, "Ga2": {"Vzz_1e21_V_per_m2": 7.09, "asymmetry": 0.17, "Vzz_axis": "at 79° to its shortest bond (to Ni)", "isotope": "69Ga", "quadrupole_coupling_size_MHz": 29.3, "highest_NQR_line_MHz": 14.7}, "Ga3": {"Vzz_1e21_V_per_m2": 3.65, "asymmetry": 0.76, "Vzz_axis": "at 85° to its shortest bond (to Ni)", "isotope": "69Ga", "quadrupole_coupling_size_MHz": 15.1, "highest_NQR_line_MHz": 8.24}, "Ga4": {"Vzz_1e21_V_per_m2": -6.44, "asymmetry": 0.98, "isotope": "69Ga", "quadrupole_coupling_size_MHz": 26.6, "highest_NQR_line_MHz": 15.3}}}, "ground_state": {"method": "r²SCAN", "program": "our DFT code", "energy_above_hull_meV_per_atom": 87, "magnetic_order": "none"}, "notes_on_the_results": {"notes": ["By Löwdin's projections, Ga1's p orbital along the axis of Vzz holds 0.89 electrons, and the two across it 0.69 each on average; Ga2's p orbital along the axis of Vzz holds 0.66 electrons, and the two across it 0.81 each on average; Ga4's p orbital along the axis of Vzz holds 0.85 electrons, and the two across it 0.74 each on average. These counts move charge from anions to cations, so they compare only between sites with like neighbours, and to about 0.03 electron. In our tests an imbalance of under 0.2 electron followed the gradient poorly.", "The gradient at Ni1 and Ni2 is less sure than the known error says. In our repeats of gradients over 0.3 × 10²¹ V/m² that passed our other checks, our DFT code's and VASP's sizes differed by over a quarter at 17 of 48 sites of Ni and 12 of 44 of Ir, against 4% of all others.", "At Ca1, Ca2, Ni1 and Ni2, a coarser mesh of k-points may change the gradient by up to a quarter, or by 0.04 × 10²¹ V/m² where it is small.", "Where the asymmetry is near 1, Vzz's sign and axis say little."]}, "run_times": {"this_property": ["Our DFT code, r²SCAN single point with electric field gradients, 2 runs (14 atoms): 14 s (400 k-points) and 37 s (882 k-points) on 16 vCPUs (AMD EPYC).", "Our DFT code, r²SCAN single point (14 atoms, 400 k-points): 59 s on 16 vCPUs (Intel Xeon).", "Together these used 29 vCPU-minutes."]}}